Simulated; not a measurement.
{"formula": "La2ZnO4", "space_group": "C2/m", "property": "core-level shift in X-ray photoemission", "of": {"line": "O 1s", "reference": "IrO₂, in space group 136"}, "method": {"name": "r²SCAN without spin–orbit coupling, with a core electron taken out of one atom in a supercell of 42 atoms, and the valence electrons relaxed (ΔSCF). Our own script subtracts the reference crystal's result", "program": "VASP 6.6.1, with our DFT code and pydefect 0.10.1 for a charged supercell's images", "known_error": "In our tests on 16 lines of oxides with a gap, 11 shifts were 0.4 to 1.5 eV above the measured ones, by 1.1 on average, and the others, which were Ti's and those of the narrow-gap Bi₂O₂Se, were up to 0.8 below them."}, "notes": ["The hole leaves the supercell charged. The screening part includes a correction of +0.59 eV for its periodic images, with the electrons' permittivity of 3.8 to 4.0 that our DFT code gives in r²SCAN.", "Counted from the valence band's top, as the known error's measurements of such crystals are too, a shift tells as much of that top as of the atom's charge. Counted from the Fermi level, as most spectra are, the line would lie higher by up to that top's real distance from the conduction band. The top is r²SCAN's, whose error differs between kinds of state, so a small shift between two crystals with unlike tops may be the functional's.", "The sites of O are numbered as the structure lists them, and a value without a site is the mean over its atoms.", "A positive shift is a higher binding energy than the reference's. The initial-state part is from the level's depth in the ground state, and the screening part is positive where the hole is screened less well than in the reference. Satellites, vibrations and surfaces are left out.", "The level's depth is from the crystal's own cell, and the screening part from two runs of the supercell with the same settings, with the hole and without. There the hole's atom is a species of its own, and the others may have softer PAW files.", "The reference was calculated at its measured structure.", "The remaining notes are on the crystal's structure and ground state.", "The gap in r²SCAN is typically 20 to 30% too narrow, by our tests."], "caution": "The crystal's structure or ground state is in some doubt; see the notes after the results.", "structure": {"cell": {"a": 13.957, "b": 3.816, "c": 10.078, "beta": 118.47}, "sites": [["La", "4i", 0.1161, 0, 0.4512], ["La", "4i", 0.3482, 0, 0.1868], ["Zn", "4i", 0.341, 0, 0.7846], ["O", "4i", 0.0756, 0, 0.6561], ["O", "4i", 0.2588, 0, 0.3637], ["O", "4i", 0.2907, 0, 0.9221], ["O", "4i", 0.4447, 0, 0.7211]], "relaxed_in": "r²SCAN", "starting_structure": "a guess, made by putting other elements into another crystal's structure, and relaxing or resizing it with learned potentials"}, "values": {"binding_energy_from_the_valence_band_top_eV": 527.63, "binding_energy_shift_eV": -2.37, "initial_state_part_eV": -3.72, "screening_part_eV": 1.35, "binding_energy_from_the_valence_band_top_by_site_eV": {"O1": 527.31, "O2": 527.39, "O3": 527.87, "O4": 527.95}, "binding_energy_shift_by_site_eV": {"O1": -2.69, "O2": -2.61, "O3": -2.13, "O4": -2.05}, "initial_state_part_by_site_eV": {"O1": -4.09, "O2": -3.69, "O3": -3.59, "O4": -3.5}, "screening_part_by_site_eV": {"O1": 1.4, "O2": 1.08, "O3": 1.46, "O4": 1.45}, "counted_from": "the valence band's top", "reference_counted_from": "the Fermi level"}, "ground_state": {"method": "r²SCAN", "program": "our DFT code", "energy_above_hull_meV_per_atom": 47, "magnetic_order": "none"}, "notes_on_the_results": {"notes": ["The remaining notes are on the crystal's structure and ground state.", "Another structure of this formula, one from the Materials Project in space group Pnma, lies 10 meV per atom below the crystal."]}, "run_times": {"this_property": ["Our DFT code, r²SCAN DFPT permittivity and Born charges with their ground state (14 atoms, 48 k-points, further k-points of its own for the field's response): 17 s on 16 vCPUs (Intel Xeon).", "pydefect, image-charge correction: 1 s on 4 vCPUs (Intel Xeon).", "Its runs, timed or not, include those on its reference."]}}